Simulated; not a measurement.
{"fragment": "Ni", "formula": "Ni", "covered_by": "SiCl*, 9 in the cell, or 8.6 a nm²", "face": "δ-Ni₂Si(100)", "about": "Part of a network of reactions for the thermal atomic layer deposition of Ni2Si on itself. The slab was cut from the crystal at rev-vdW-DF2's lattice (a = 5.016, b = 3.715, c = 7.040 Å), and is 6.9 Å thick, with its lowest 44% of atoms held and Ni outermost. In rev-vdW-DF2 it had the lowest surface energy, by only 1 to 3%, of 57 endings of 9 low-index faces that aren't polar, each in its smallest cell, at chemical potentials midway between those of the film's equilibria with its two neighbouring solids. In rev-vdW-DF2's tests of this slab with Cl, CO and an adatom, a finer k-mesh than the energies' moved an energy of adsorption by up to 0.007 eV (0.5%), a wider cell (where the site was the same) by 0.009 eV (0.7%), and more held layers by 0.07 eV (5.0%), where the percentages are of those energies' mean size. The film is taken to be this form of the crystal, though it may grow in another, or be amorphous.", "method": "Plane-wave PAW DFT in our DFT code. rev-vdW-DF2 made the structures and vibrations, from starts that learned potentials proposed, and r²SCAN+rVV10, optB88-vdW and RPBE are single points on those structures. optB88-vdW is close kin to rev-vdW-DF2, so their agreement shows little. RPBE has no dispersion, so it binds large fragments too weakly, to the slab and to each other. A star marks what is adsorbed. Energies are electronic, with no zero-point energy unless they say so. PET-MAD ran with D3 dispersion. The slab is Ni48Si24, with its lowest 32 atoms held, in a cell of 1.05 nm² by 25 Å, with a dipole correction. Its k-mesh is 2×2 shifted for structures and 3×3 for energies, which are extrapolated from a Gaussian smearing of 0.2 eV. Each energy had a search for lower electronic states. rev-vdW-DF2's also tested for a magnet, and the other methods have spin only where it found one. In a bond or a structure the slab's atoms are marked (s) and the layer's (l), and z is from the slab's highest atom under the layer alone. Atoms count as bonded within 1.22 times the sum of their covalent radii plus 0.1 Å, and hollows of different stacking aren't told apart. Wavenumbers are with the slab held still, so by the reduced mass the stretch of a bond to one of its atoms is too low, by up to about half where that atom is much the lighter. The layer is held still too, so the stretch of a heavy atom's bond to one of its light atoms can be several times too low. The layer's copies are spectators, and whatever the equation names is added to them. Every structure has that same count, which stay whole on the slab but are arranged anew, and its energy is taken against the layer alone, as its own search arranged it, which needn't be the lowest way. What is added can squeeze the spectators into the rest of a small cell, which can cost more than on a wide face at this coverage. Only a metal atom that is added, bare or in a complex, may bond to spectators, and not if one of its ligands is their like. Any other bond to one counts as another species, and so as another step. Whether such a layer would form, or last at a process's temperature, isn't tested here.", "the_layer_alone_in_rev-vdW-DF2": {"copies_by_their_bonds": {"Si to 2 Ni": 5, "Si to 3 Ni": 2, "Si to 3 Ni and 1 Si": 1, "Si to 4 Ni and 3 Si": 1}, "contacts_of_bonding_length_between_copies": {"Cl–Si": 1, "Si–Si": 6}}, "known_errors": ["Against 9 binding energies of H, O and small molecules on Ru, Rh and Ir, derived from measurements, the mean absolute error was 0.33 eV (29% of the mean size) in rev-vdW-DF2, 0.49 (43%) in r²SCAN+rVV10, 0.33 (29%) in optB88-vdW and 0.29 (25%) in RPBE. In rev-vdW-DF2, all of them were too strong. RPBE's error is mostly that of NH₃ and two alkanes, which it binds too weakly or not at all. In rev-vdW-DF2, 7 differences between them of over 0.2 eV (0.61 on average) were 25% off, and 100% had the right sign. So rev-vdW-DF2 missed our pass mark (0.2 eV and 25%, with differences under 50% off and 85% right in sign). Trends between faces are barely tested. No measured case had a halogen, a precursor or a large ligand, or was on Mo or a compound.", "That check is of clean faces. Among spectators only two values were checked, water's binding among O on Ru and CO's barrier to burning among O on Rh (with 0.44 of a layer, against the measured 0.5), and the mean absolute error was 0.18 eV (20% of the mean size) in rev-vdW-DF2, 0.33 (37%) in r²SCAN+rVV10, 0.18 (21%) in optB88-vdW and 0.27 (30%) in RPBE. These are too few for a pass.", "A lower arrangement may exist. A fragment that is no step's reactant has seldom had such a start.", "Of 161 random states and tops on covered faces, a search twice as long from another seed found one lower by over 0.1 eV for 29 (18%), by 1.12 eV at most, and only a higher one for 25. It found one for 1 of the 2 that had none.", "In 14 random cases with no spin in the narrower cells, VASP's r²SCAN+rVV10 gave the saddles' heights over their two ends within 0.008 eV of this program's on average (1.0% of their mean size), and 0.04 eV at worst."], "search": "The learned potential PET-MAD relaxed 60 starts, and then 32 changes to the lowest. Some were set aside, as a spectator broke up (20 starts); one of the slab's atoms left its site (1 start). Another learned potential relaxed the lowest again. DFT relaxed 5 of the proposed structures.", "reaction": "Ni(solid) → Ni*", "its_energy_eV": {"covered": {"rev-vdW-DF2": -0.41, "r²SCAN+rVV10": -0.49, "optB88-vdW": -0.27, "RPBE": -0.37, "range": "0.22 eV, 57% of their mean size (0.22 eV without RPBE)", "signs": "agree"}, "clean": {"rev-vdW-DF2": 0.06, "r²SCAN+rVV10": 0.2, "optB88-vdW": 0.02, "RPBE": -0.08}}, "rise_from_the_clean_face_eV": {"rev-vdW-DF2": -0.47, "r²SCAN+rVV10": -0.68, "optB88-vdW": -0.29, "RPBE": -0.3, "range": "0.39 eV, 90% of their mean size (0.39 eV without RPBE)", "signs": "agree"}, "in_rev-vdW-DF2": {"bonded": "Ni to 4 Ni and 1 Si; Ni to a spectator's Si (×4)", "bonded_on_the_clean_face": "Ni to 4 Ni and 3 Si", "bonds_to_the_slab_Å": {"Ni1–Si(s)": [2.26], "Ni1–Ni(s)": [2.51, 2.51, 2.58, 2.58]}, "bader_charge_e": -0.22, "work_function_eV": {"the_layer_alone": 5.65, "with_it": 5.63}, "wavenumbers_cm-1": "154 195 221", "to_the_nearest_spectators_Å": ["Ni1–Si(l) 2.27", "Ni1–Si(l) 2.33", "Ni1–Si(l) 2.57", "Ni1–Si(l) 2.57"], "structure_Å": "Ni1 0.00 0.00 0.89; Si(s) -0.05 -0.05 -1.37; Ni(s) 2.12 -0.30 -0.44; Ni(s) -0.41 2.10 -0.44; Ni(s) -2.35 0.22 -0.16; Ni(s) 0.34 -2.33 -0.16; Si(l) -1.56 -1.65 0.79; Si(l) 1.60 1.69 0.81; Si(l) -1.79 1.75 1.45; Si(l) 1.84 -1.70 1.45"}, "run_times": ["a search for a fragment's layers with the learned potential PET-MAD (100 atoms): 3,895 s on 16 vCPUs (AMD EPYC).", "anneals by molecular dynamics, and relaxations with a learned potential, and not DFT (90 atoms): 187 s on one shared H100.", "relaxations with a learned potential, and not DFT, 2 runs (90 to 91 atoms): 1 to 2 s each on one shared H100.", "rev-vdW-DF2 relaxation of a slab in our DFT code, 10 runs (90 to 91 atoms): 80 to 732 s each on 16 vCPUs (AMD EPYC, Intel Xeon).", "rev-vdW-DF2 single point on a slab in our DFT code, with a search for lower electronic states, 5 runs (90 to 91 atoms): 39 to 510 s each on 16 vCPUs (AMD EPYC, Intel Xeon).", "a search for a fragment's poses with the learned potential PET-MAD (73 atoms): 58 s on 16 vCPUs (AMD EPYC).", "a search for a fragment's poses among spectators with the learned potential PET-MAD (91 atoms): 456 s on 16 vCPUs (AMD EPYC).", "r²SCAN+rVV10 single point on a slab in our DFT code, with a search for lower electronic states, 3 runs (90 to 91 atoms): 150 to 338 s each on 16 vCPUs (AMD EPYC, Intel Xeon).", "optB88-vdW single point on a slab in our DFT code, with a search for lower electronic states, 3 runs (90 to 91 atoms): 81 to 140 s each on 16 vCPUs (AMD EPYC, Intel Xeon).", "RPBE single point on a slab in our DFT code, with a search for lower electronic states, 3 runs (90 to 91 atoms): 33 to 56 s each on 16 vCPUs (AMD EPYC).", "rev-vdW-DF2 force constants of an adsorbate by finite differences in our DFT code (91 atoms): 176 s on 16 vCPUs (Intel Xeon)."]}